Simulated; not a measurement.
{"formula": "BaYAuSe3", "space_group": "P2_1/m", "property": "spin–orbit splittings at the band edges", "method": {"name": "r²SCAN with spin–orbit coupling", "program": "dft", "known_error": "In our tests on 11 semiconductors with no atom heavier than tellurium, r²SCAN's split-off energies were typically 5% under the measured ones (in Carrier and Wei, arXiv:cond-mat/0403409), while its gaps are usually too narrow, and its spin splittings have had only one test against measurement (Sakano et al., arXiv:1205.3005)."}, "notes": ["The bands, and so the gap, were made self-consistent with spin–orbit coupling, with no atom moved.", "The crystal has an inversion, which with time reversal keeps every level twofold, so no band's spins are split."], "caution": "The crystal's structure or ground state is in some doubt; see the notes after the results.", "values": {"r²SCAN_gap_without_the_coupling_eV": 0.75, "r²SCAN_gap_with_the_coupling_eV": 0.7, "valence_top_at": "Γ", "conduction_bottom_at": "Γ", "valence_spin_splitting_meV": 0, "valence_spin_splitting_coefficient_α_eV_Å": 0, "conduction_spin_splitting_meV": 0, "conduction_spin_splitting_coefficient_α_eV_Å": 0}, "structure": {"cell": {"a": 8.549, "b": 4.199, "c": 9.481, "beta": 105.96}, "sites": [["Ba", "2e", 0.2069, 0.25, 0.2513], ["Y", "2e", 0.6803, 0.25, 0.1616], ["Au", "2e", 0.098, 0.25, 0.5895], ["Se", "2e", 0.0987, 0.25, 0.8684], ["Se", "2e", 0.5534, 0.25, 0.8479], ["Se", "2e", 0.7366, 0.25, 0.471]], "relaxed_in": "r²SCAN+rVV10", "starting_structure": "a calculated one from the Alexandria database"}, "ground_state": {"method": "r²SCAN+rVV10", "program": "dft", "energy_above_hull_meV_per_atom": 32, "magnetic_order": "none"}, "notes_on_the_results": {"notes": ["Without the coupling, neither edge is a threefold level that lies clear of the other bands, so no split-off energy is given.", "The remaining notes are on the crystal's structure and ground state.", "Another structure of this formula, one built by analogy with a form of BaGdAuSe₃, in space group Cmcm, lies 16 meV per atom below the crystal.", "At its size, the gap in r²SCAN+rVV10 is typically 20 to 40% too narrow, by our tests, and can be under half the real one."]}, "run_times": {"this_property": ["r²SCAN single point, 2 runs (12 atoms): 11 s (32 k-points) and 29 s (120 k-points) on 4 vCPUs (AMD EPYC).", "r²SCAN single point with band energies (12 atoms, 72 k-points, bands at 136 k-points): 16 s on 16 vCPUs (AMD EPYC).", "r²SCAN single point with band energies (12 atoms, 72 k-points, bands at 5 k-points): 21 s on 4 vCPUs (AMD EPYC).", "r²SCAN+SOC single point with band energies (12 atoms, 48 k-points, with a search for the band edges over many further k-points): 22 s on 16 vCPUs (AMD EPYC).", "Together these used 14 vCPU-minutes."]}}